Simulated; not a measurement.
{"formula": "C7H8Br2", "space_group": "P-1", "property": "Bader charges", "method": {"name": "r²SCAN+rVV10, with Bader's analysis of the density", "program": "our DFT code", "known_error": "In our tests on over 100 crystals, our DFT code's and VASP's mean charges of an element differed by 0.01 e in the median, and by about 0.3 e at most, in perchlorates, where our DFT code's match a calculation with all the electrons."}, "notes": ["Sites are numbered by element in the order of the structure's list, and are given only where an element's atoms differ by 0.05 e or more.", "A Bader charge is not an oxidation state: in a salt it's usually smaller, and in an alloy it also counts how the atoms share the space.", "Our own script averages the atoms' charges, and gives any maximum of the density on a bond between two like atoms of a non-metal or metalloid to those atoms."], "caution": "The crystal's structure or ground state is in some doubt; see the notes after the results.", "values": {"mean_charges_e": {"C": -0.04, "H": 0.05, "Br": -0.07}, "charges_of_unlike_sites_e": {"C1": -0.04, "C2": -0.05, "C3": -0.04, "C4": -0.06, "C5": -0.05, "C6": -0.03, "C7": -0.06, "C8": -0.02, "C9": -0.06, "C10": -0.01, "C11": -0.07, "C12": -0.01, "C13": -0.04, "C14": -0.03, "H1": 0.06, "H2": 0.07, "H3": 0.07, "H4": 0.05, "H5": 0.0, "H6": 0.05, "H7": 0.07, "H8": 0.07, "H9": 0.07, "H10": 0.07, "H11": 0.03, "H12": 0.08, "H13": 0.03, "H14": 0.06, "H15": 0.03, "H16": 0.04, "Br1": -0.04, "Br2": -0.07, "Br3": -0.07, "Br4": -0.1}, "mean_basin_volumes_Å3": {"C": 10.7, "H": 6.7, "Br": 35.2}}, "structure": {"cell": {"a": 5.247, "b": 11.565, "c": 13.69, "alpha": 78.48, "beta": 80.6, "gamma": 84.17}, "sites": [["C", "2i", 0.0153, 0.2631, 0.1879], ["C", "2i", 0.0248, 0.7533, 0.1339], ["C", "2i", 0.0454, 0.032, 0.2955], ["C", "2i", 0.0387, 0.6543, 0.3055], ["C", "2i", 0.1069, 0.9389, 0.7818], ["C", "2i", 0.126, 0.7403, 0.2235], ["C", "2i", 0.1209, 0.8231, 0.8354], ["C", "2i", 0.1501, 0.4206, 0.7008], ["C", "2i", 0.1628, 0.3209, 0.8735], ["C", "2i", 0.1679, 0.2353, 0.2645], ["C", "2i", 0.182, 0.118, 0.3183], ["C", "2i", 0.246, 0.5133, 0.6132], ["C", "2i", 0.2481, 0.4071, 0.7915], ["C", "2i", 0.3118, 0.3269, 0.2912], ["H", "2i", 0.0008, 0.3531, 0.146], ["H", "2i", 0.0574, 0.9425, 0.3382], ["H", "2i", 0.0876, 0.8218, 0.0707], ["H", "2i", 0.1201, 0.6442, 0.375], ["H", "2i", 0.1645, 0.5081, 0.546], ["H", "2i", 0.1962, 0.6022, 0.6298], ["H", "2i", 0.2172, 1.0051, 0.7985], ["H", "2i", 0.2428, 0.7991, 0.8942], ["H", "2i", 0.2461, 0.3095, 0.9426], ["H", "2i", 0.2735, 0.7967, 0.2295], ["H", "2i", 0.2557, 0.4152, 0.2521], ["H", "2i", 0.3057, 0.094, 0.3765], ["H", "2i", 0.276, 0.3251, 0.3725], ["H", "2i", 0.3951, 0.4635, 0.7978], ["H", "2i", 0.4569, 0.5036, 0.5953], ["H", "2i", 0.5207, 0.3096, 0.2712], ["Br", "2i", 0.2483, 0.8547, 0.5333], ["Br", "2i", 0.324, 0.5607, 0.0324], ["Br", "2i", 0.3295, 0.0317, 0.0585], ["Br", "2i", 0.4192, 0.2146, 0.5851]], "relaxed_in": "r²SCAN+rVV10", "starting_structure": "a measured one from the Crystallography Open Database"}, "ground_state": {"method": "r²SCAN+rVV10", "program": "our DFT code", "energy_above_hull_meV_per_atom": 122, "magnetic_order": "none"}, "notes_on_the_results": {"notes": ["The remaining notes are on the crystal's structure and ground state.", "Its volume ends 6% smaller than in the measured structure from which it began. The calculation leaves out thermal and zero-point expansion.", "In our tests on crystals of molecules, so narrow a gap in r²SCAN+rVV10 was typically 25 to 40% narrower than HSE06's, which may itself be too narrow."]}, "run_times": {"this_property": ["Our DFT code, r²SCAN+rVV10 single point with Bader charges (68 atoms, 56 k-points): 39 s on 16 vCPUs (AMD EPYC)."]}}